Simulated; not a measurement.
{"formula": "Ca2SiO4", "space_group": "I4/mmm", "property": "point defect", "of": {"defect": "O vacancy", "site": ["O", "4c", 0, 0.5, 0]}, "method": {"name": "DD-RSH-CAM supercell at one k-point, with the atoms held where r²SCAN left them after a search in PBEsol, and corrected for its size", "program": "VASP 6.6.1, with our DFT code for the band gap and the permittivities, and pydefect 0.10.1 for the correction", "known_error": "Seven anion vacancies' levels were 0.2 eV from measured ones on average."}, "notes": ["In our tests on nine oxides of Zn, Cd or main-group metals, DD-RSH-CAM's gap was always wider than the measured one, by 0.7 eV on average. So this gap may be too wide, and levels may lie nearer one edge or both than is given.", "The remaining notes are on the crystal's structure and ground state.", "The gap in r²SCAN is typically 20 to 30% too narrow, by our tests."], "caution": "Some of these results are doubtful; see the notes after them.", "structure": {"cell": {"a": 3.567, "c": 11.637}, "sites": [["Ca", "4e", 0, 0, 0.3538], ["Si", "2a", 0, 0, 0], ["O", "4c", 0, 0.5, 0], ["O", "4e", 0, 0, 0.1553]], "relaxed_in": "r²SCAN", "starting_structure": "a calculated one from the Materials Project"}, "values": {"host_band_gap_eV": 7.92, "stable_charges": [2, 1, 0], "further_charges_may_be_stable": true, "transition_levels": [{"charges": "+2/+1", "above_valence_band_eV": 4.57, "below_conduction_band_eV": 3.35}, {"charges": "+1/0", "above_valence_band_eV": 4.9, "below_conduction_band_eV": 3.03}]}, "ground_state": {"method": "r²SCAN", "program": "our DFT code", "energy_above_hull_meV_per_atom": 153, "magnetic_order": "none"}, "notes_on_the_results": {"notes": ["Charges from +2 to 0 were calculated, in a supercell of 63 atoms whose images lie 9.5 Å apart. There, at one mean-value k-point, away from Γ, VASP relaxed eight defect structures with PBEsol, and then, with r²SCAN, the best at each charge that the defect held. A relaxation stops, often at its first step in the second functional, once it is predicted to gain under 4 meV more in the first or 8 meV in the second, and that gain is counted. One that runs out of steps may have up to 50 meV left. The size correction (after Kumagai and Oba) uses a static permittivity of 11.7 to 16.3 by axis. Of two sites it is on the one that is lowest at a charge of +2, by 0.51 eV in PBEsol. Its other charges were started only there, and on another site its levels may differ.", "VASP then ran DD-RSH-CAM on three of the defect's structures and on the perfect cell, with the atoms held. Those are the states that were stable in r²SCAN or might become so, and the hybrid hasn't tested any other charge. The valence-band top is the perfect cell's highest level, moved by r²SCAN's step from its k-point to the true top, and the gap of 7.9 eV is DD-RSH-CAM's by our DFT code. DD-RSH-CAM's share of exact exchange falls from 100% at short range to 29% at long range, which is the inverse of the crystal's electronic permittivity, and is half way between at 0.3 Å.", "As the Fermi level rises through the gap, the defect's charge goes from +2 to +1, then 0. (+2/+1) lies 4.57 eV above the valence-band top and 3.35 eV below the conduction-band bottom. (+1/0) lies 4.90 eV above the valence-band top and 3.03 eV below the conduction-band bottom. No negative state was found to be stable in the gap.", "Counting from the valence-band top, the study from r²SCAN's energies, in HSE06's gap of 6.1 eV, has (+2/+1) at 3.30 eV; (+1/0) at 3.69 eV. That puts (+2/+1) 2.83 eV and (+1/0) 2.43 eV below HSE06's conduction-band bottom.", "At a charge of +2, its 2 nearest Si (at first 1.78 Å away) move about 0.15 Å outwards. At a charge of +1, with one unpaired electron, its 2 nearest Si (at first 1.78 Å away) move about 0.05 Å outwards. At a charge of 0, its 2 nearest Si (at first 1.78 Å away) move about 0.05 Å inwards.", "No run was made at a negative charge, since the search stops where PBEsol shows no level of the defect's own for more electrons, so such a state isn't ruled out.", "The remaining notes are on the crystal's structure and ground state.", "The crystal lies 153 meV per atom above another structure of this formula, a measured one (COD 9014595) in space group Pnma."]}, "run_times": {"this_property": ["Our DFT code, r²SCAN DFPT permittivity and Born charges with their ground state (7 atoms, 147 k-points, further k-points of its own for the field's response): 8 s on 4 vCPUs (AMD EPYC).", "Our DFT code, RPA@r²SCAN dielectric matrix at one q-point with its ground state (7 atoms, 9 k-points, 664 empty bands, 150 eV screening cutoff): 6 s on 4 vCPUs (AMD EPYC).", "Our DFT code, DD-RSH-CAM single point (7 atoms, 64 k-points): 82 s on 16 vCPUs (AMD EPYC).", "Our DFT code, DD-RSH-CAM's screened stand-in single point with band energies (7 atoms, 64 k-points, bands at 2 k-points): 1.8 min on 16 vCPUs (AMD EPYC).", "Our DFT code, r²SCAN single point (7 atoms, 147 k-points): 5 s on 4 vCPUs (AMD EPYC).", "Our DFT code, HSE06 single point with band energies (7 atoms, 64 k-points, bands at 2 k-points): 86 s on 16 vCPUs (AMD EPYC).", "Our DFT code, r²SCAN single point with band energies (7 atoms, 243 k-points, bands at 4 k-points): 5 s on 4 vCPUs (AMD EPYC).", "Our DFT code, r²SCAN DFPT Γ-point phonons, permittivity and Born charges with their ground state (7 atoms, 147 k-points, further k-points of its own for the field's response): 17 s on 4 vCPUs (AMD EPYC).", "pydefect, finite-size charge corrections, 9 runs: 2 to 3 s each on 4 vCPUs (AMD EPYC), summing to 19 s.", "Its runs, timed or not, include those on the perfect crystal, and the semilocal search for the defect's structures."]}}